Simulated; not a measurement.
{"material": "amorphous Ge₂₈Sn₁₄Se₅₈", "family": "selector and phase-change alloys", "design": {"base": "Se", "second": "Sn", "second_percent": 14, "third": "Ge", "third_percent": 28, "fourth": null, "fourth_percent": 0}, "nominal_atomic_percent": {"Ge": 28.0, "Se": 58.0, "Sn": 14.0}, "method": "One cell of this glass, which learned potentials quenched from the melt and DFT then relaxed. One cell's values scatter about the glass's. The melts were cooled under a load, which was chosen to bring six trial glasses near their measured densities. So fast a quench leaves more disorder than a real glass has, and the composition may really crystallise or unmix. VASP then calculated the cells in r²SCAN+rVV10 at one k-point, without spin. A cell counts as relaxed if no force is over 0.15 eV/Å. A learned potential proposes how the ions follow a strain or a field, and directions in which it slides are pinned. That can leave one cell's modulus a fifth too high. The moduli are Voigt's averages, an upper bound. Neighbours are counted within 0.4 Å of the sum of their covalent radii but not across four-membered rings, and their means are over the atoms. The mean bond length averages each kind of bond's median. The formation energy is from the elements' crystals and molecules, whose runs had their own cutoff and k-meshes, with no correction. The electrons' responses are plain r²SCAN's. The spectrum is of independent electrons on a finer mesh, with the empty bands raised by HSE06's shift. Tauc's line is fitted where α is 100,000 to 400,000 per cm. The index is at 1550 nm, from that spectrum alone. The index leaves out the defects' absorption, below the Tauc gap or under 0.25 eV in r²SCAN. A nearly gapless cell's index can be a fifth from the others'.", "check_against_measurements": {"summary": "Against measurements on chalcogenide films and glasses, this method's mean error, and its root-mean-square error in a change, were: density 3% low and 4% (32 cases, and 1 with no value); Young's modulus 14% low and 20% (32 cases); index 7% high and 11% (18 cases); dielectric constant κ 4% high and 24% (8 cases, and 2 with no value); Tauc gap 22% low and 29% (27 cases). Over amorphous materials of all sorts, they were 1% high and 2% for 50 bond lengths, and 1% high and 13% for 53 coordination numbers. Between like materials the Tauc gap did no better than predicting no change. There were too few cases to judge dielectric constant κ. No formation energy or thermal conductivity was compared.", "properties": {"density": {"bar": "met", "least_change_taken_as_resolved": "10%"}, "Young's modulus": {"bar": "missed, with an error in a change of 20%, against a bar of 13% and 44% for predicting no change", "least_change_taken_as_resolved": "22%"}, "refractive index": {"bar": "missed, with an error in a change of 11%, against a bar of 3.5% and 22% for predicting no change", "least_change_taken_as_resolved": "13%"}, "mean bond length": {"bar": "missed, with an error in a change of 2.7% among films, against a bar of 2% and 22% for predicting no change", "least_change_taken_as_resolved": "4%"}, "mean coordination number": {"bar": "missed, with an error in a change of 13% (15% among films), against a bar of 10% and 69% for predicting no change", "least_change_taken_as_resolved": "17%"}}, "failed": {"Tauc gap, between like materials": "an error in a change of 29%, against a bar of 9% and 24% for predicting no change"}}, "atoms_in_the_cell": {"Ge": 28, "Se": 58, "Sn": 14}, "density_g_per_cm3": 4.792, "youngs_modulus_gpa": 21.488, "mean_coordination": 2.84, "mean_bond_length_angstrom": 2.512, "formation_energy_ev_per_atom": -0.255, "static_dielectric_constant": 17.455, "refractive_index": 2.89, "tauc_gap_ev": 1.444, "bulk_modulus_gpa": 18.024, "shear_modulus_gpa": 8.256, "electronic_dielectric_constant": 8.116, "hse06_gap_between_levels_at_gamma_ev": 1.719, "failures": [], "structure_from_the_learned_potential": {"cubic_cell_side_angstrom": 14.103, "positions_angstrom": {"Ge": [[2.182, 3.044, 9.642], [2.884, 5.145, 3.58], [6.534, 3.163, 13.886], [5.203, 12.063, 5.28], [8.037, 6.247, 12.411], [10.64, 8.057, 1.837], [6.726, 1.113, 3.556], [5.153, 6.51, 0.357], [11.983, 9.482, 8.154], [9.762, 1.204, 5.724], [12.529, 7.975, 11.867], [0.809, 8.198, 9.612], [3.999, 8.778, 11.417], [13.837, 5.541, 2.375], [9.382, 8.807, 10.529], [9.635, 11.651, 11.689], [7.551, 3.936, 6.547], [14.082, 4.59, 5.637], [5.013, 0.11, 1.014], [6.845, 9.302, 4.668], [10.446, 10.061, 4.858], [12.129, 13.218, 3.973], [13.583, 10.086, 1.946], [9.942, 3.272, 12.447], [1.239, 13.458, 9.571], [10.665, 2.575, 8.6], [12.284, 0.058, 10.5], [13.042, 2.339, 11.402]], "Se": [[2.977, 12.043, 8.944], [12.51, 12.309, 1.845], [12.071, 2.501, 13.534], [11.958, 3.968, 10.008], [10.217, 5.719, 12.993], [1.966, 4.923, 8.265], [5.305, 3.345, 6.243], [11.376, 11.97, 5.865], [5.181, 1.363, 13.105], [4.955, 10.406, 3.564], [2.55, 9.755, 13.022], [1.375, 10.501, 3.493], [8.568, 10.591, 3.549], [8.69, 2.642, 0.636], [5.249, 4.367, 1.365], [8.399, 3.349, 8.711], [4.152, 6.798, 5.807], [1.537, 4.412, 1.306], [13.686, 10.011, 10.671], [3.177, 8.369, 9.222], [4.257, 1.326, 2.853], [11.216, 7.544, 9.682], [14.03, 8.05, 7.449], [3.814, 7.751, 1.789], [0.358, 6.473, 11.147], [10.008, 8.655, 6.659], [11.851, 2.243, 6.654], [11.679, 12.77, 12.36], [1.906, 3.118, 4.918], [3.498, 12.532, 0.437], [4.457, 2.617, 9.994], [10.127, 0.369, 9.459], [12.709, 6.845, 0.822], [7.218, 7.592, 0.118], [1.162, 3.081, 11.8], [9.433, 6.369, 3.088], [7.006, 13.219, 1.896], [6.787, 13.744, 5.578], [14.067, 14.042, 5.048], [6.744, 4.348, 11.857], [1.21, 1.382, 8.299], [7.806, 6.278, 6.627], [7.568, 7.319, 10.326], [3.053, 13.066, 5.466], [12.564, 3.895, 3.496], [6.463, 13.488, 9.196], [13.191, 12.814, 8.778], [9.267, 10.934, 9.448], [12.178, 8.86, 3.713], [5.803, 10.25, 11.459], [4.047, 6.47, 12.254], [8.899, 3.387, 4.731], [10.654, 0.858, 3.438], [1.182, 13.683, 11.918], [0.888, 6.635, 4.169], [5.987, 10.339, 6.844], [7.88, 12.941, 12.576], [9.771, 9.547, 12.776]], "Sn": [[1.838, 13.162, 2.926], [10.409, 5.863, 5.507], [7.684, 1.083, 10.862], [0.222, 11.415, 12.939], [6.549, 6.583, 4.204], [1.686, 7.144, 13.811], [5.071, 10.295, 0.351], [3.43, 9.249, 6.241], [9.368, 14.028, 0.678], [4.567, 12.764, 11.059], [4.634, 5.244, 8.231], [4.551, 0.878, 7.786], [0.805, 11.472, 6.006], [0.542, 2.191, 2.771]]}}, "structure_relaxed_by_dft": {"cubic_cell_side_angstrom": 14.207, "positions_angstrom": {"Ge": [[2.149, 2.958, 9.722], [2.814, 5.14, 3.531], [6.642, 3.322, 13.959], [5.094, 11.999, 5.153], [7.936, 6.43, 12.401], [10.621, 8.139, 1.971], [6.744, 1.099, 3.741], [4.952, 6.351, 0.451], [12.233, 9.526, 8.306], [9.689, 1.236, 5.732], [12.877, 8.273, 12.081], [1.03, 8.157, 9.76], [4.885, 8.54, 11.443], [13.796, 5.576, 2.493], [9.548, 9.005, 10.694], [9.793, 11.879, 11.824], [7.624, 4.021, 6.666], [14.135, 4.49, 5.734], [5.161, 0.218, 1.037], [6.676, 9.269, 4.636], [10.445, 10.091, 5.032], [11.995, 13.235, 3.96], [13.391, 10.079, 1.87], [10.001, 3.521, 12.444], [1.267, 13.48, 9.614], [10.828, 2.579, 8.619], [12.415, 14.205, 10.592], [13.152, 2.304, 11.438]], "Se": [[3.091, 12.189, 8.936], [12.053, 12.177, 1.883], [12.063, 2.586, 13.52], [12.223, 3.936, 9.953], [10.101, 5.997, 13.134], [1.901, 4.854, 8.348], [5.42, 3.307, 6.369], [11.244, 12.12, 5.938], [5.29, 1.505, 13.237], [5.078, 10.532, 3.299], [3.219, 9.649, 13.054], [1.296, 10.61, 3.121], [8.538, 10.531, 3.715], [8.854, 2.81, 0.475], [5.762, 4.45, 1.62], [8.656, 3.605, 8.812], [4.016, 6.714, 5.884], [1.351, 4.471, 1.34], [14.189, 10.105, 10.757], [3.36, 8.291, 9.265], [4.326, 1.329, 2.925], [11.44, 7.729, 9.987], [14.18, 7.932, 7.67], [3.781, 7.556, 2.073], [0.424, 6.581, 11.399], [10.155, 8.734, 6.92], [11.861, 2.154, 6.607], [11.93, 12.757, 12.44], [1.775, 2.993, 4.949], [3.74, 12.688, 0.393], [4.392, 2.419, 10.073], [10.251, 0.428, 9.569], [12.568, 6.795, 0.96], [6.832, 7.767, 14.081], [1.14, 3.017, 11.896], [9.284, 6.476, 3.171], [7.213, 13.535, 1.888], [6.688, 13.652, 5.608], [14.064, 13.986, 4.843], [6.644, 4.504, 11.881], [1.061, 1.329, 8.414], [7.789, 6.386, 6.713], [7.704, 7.565, 10.286], [2.96, 13.041, 5.373], [12.521, 3.924, 3.628], [6.614, 13.872, 9.169], [13.301, 12.837, 8.842], [9.515, 11.114, 9.577], [12.192, 8.883, 3.873], [6.059, 10.739, 11.265], [3.529, 5.878, 12.867], [8.925, 3.493, 4.796], [10.625, 0.879, 3.457], [1.333, 13.658, 11.976], [0.83, 6.611, 4.271], [5.739, 10.308, 6.797], [8.086, 13.303, 12.629], [9.729, 9.771, 12.956]], "Sn": [[1.879, 13.312, 2.791], [10.395, 5.927, 5.508], [7.821, 1.338, 10.885], [0.938, 11.243, 13.075], [6.427, 6.527, 4.325], [1.812, 7.459, 0.001], [5.658, 10.745, 14.026], [3.157, 9.128, 6.641], [9.585, 0.121, 0.592], [4.661, 13.11, 11.017], [4.536, 5.343, 8.277], [4.576, 0.874, 7.77], [0.759, 11.374, 5.681], [0.374, 2.204, 2.8]]}}, "run_times": ["melt and quench on a learned NEP in LAMMPS, and an anneal on PET-MAD-S 1.6, 6 runs (100 atoms): 1,103 to 1,132 s each on 4 vCPUs (AMD EPYC).", "r²SCAN+rVV10 relaxation in VASP, 6 runs (100 atoms): 731 to 1,751 s each on 16 vCPUs (AMD EPYC, Intel Xeon).", "r²SCAN response to a field in VASP, 4 runs (100 atoms): 1,028 to 2,477 s each on 16 vCPUs (AMD EPYC, Intel Xeon).", "r²SCAN+rVV10 force constants in VASP, 4 runs (100 atoms): 454 to 508 s each on 16 vCPUs (AMD EPYC, Intel Xeon).", "r²SCAN+rVV10 elastic constants in VASP, 6 runs (100 atoms): 816 to 1,451 s each on 16 vCPUs (AMD EPYC, Intel Xeon).", "HSE06 levels in VASP, 4 runs (100 atoms): 205 to 284 s each on 16 vCPUs (AMD EPYC, Intel Xeon).", "r²SCAN optical spectrum in VASP, 4 runs (100 atoms): 375 to 715 s each on 16 vCPUs (AMD EPYC, Intel Xeon)."]}